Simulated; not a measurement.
{"material": "amorphous Ti₀.₈Y₀.₂O₁.₉ on monolayer WSe₂", "family": "amorphous insulators on monolayer channels", "design": {"channel": "WSe2", "host": "Ti", "guest": "Y", "share": 0.2, "nitrogen": 0}, "what": "one periodic stack of amorphous Ti₀.₈Y₀.₂O₁.₉ and monolayer WSe₂, with two interfaces", "formula": "Ti32W12Y8H8O80Se24", "method": "A stack is periodic, with one perfect trigonal prismatic sheet of 12 formula units between the two faces of a film of the insulator. The film was melted and quenched alone by the learned potential PET-MAD, with every mass set to 25 u, and four hydrogens on each face, which extra anions balance (two H₂O in an oxide). Restraints kept it within 21 Å, the anions apart, and each hydrogen on an anion near its face. That potential, with D3's dispersion, laid the sheet on the film and set the stack's height. Then r²SCAN+rVV10 relaxed its atoms for up to about eight steps at Γ, and r²SCAN at one other k-point lined up the sheet and the film's middle by the potentials at their atoms. The insulator's edges are medians over 6 cells of the glass alone, which PET-MAD quenched and r²SCAN relaxed. They are from PBE0 with 1/ε∞ of exact exchange, in one snapshot of PET-MAD's zero-point and 300 K vibrations. The sheet is cut from the 2H crystal, as r²SCAN+rVV10 relaxes that. Its edges are the free sheet's in HSE06, each moved as spin–orbit coupling moves r²SCAN's. The code is our DFT code, but for the crystal, the spin–orbit shifts and the glass's ε∞, which are VASP's.", "check_against_measurements": {"summary": "This method failed its check, against 20 barriers for holes by photoemission on MoS₂ and WS₂ of one or more layers. A change of insulator was 1.31 eV off (root mean square), where 0.5 was allowed and predicting no change gives 1.28. The values were 1.0 eV off, and the worst, one each of TiO₂ and ZnO, 2.5 eV. Three changes of channel on silica were 0.95 eV off, against 0.57. Six conduction edges by internal photoemission were from 0.4 eV too low to 1.4 eV too high. These figures are from before hydrogen was tethered to the anions in the melt. The channel's gap, which the barrier for electrons subtracts, is unchecked, as are the density, the permittivity and the bonds.", "properties": {}}, "caveats": ["The barriers rest on the dipoles of the film's faces, which the potential and the assumed amount of hydrogen set, and the standard errors leave that out. The potential feels no long-range field, and nothing keeps a film unpolarised. So a stack's barriers are for the film's middle, between faces whose own can differ by 2 eV. An insulator that is grown on a sheet may meet it quite differently, and its screening of the sheet's gap isn't included.", "A stack has a gap if r²SCAN gives it over 0.3 eV at its one k-point. The others are averaged in, and the mean is unsound if they are the majority.", "By our own rule, a cell is partly crystallised if its cations' strongest Bragg peak is over half a perfect crystal's. Glassy ones have 0.15 to 0.4 of it, and some lie between.", "The hybrid's gaps of these glasses can miss those of real films by about 2 eV either way. Silica's is 9.9 eV against a measured 8.9 (Afanas'ev and Stesmans, 2000).", "The quick quench leaves defects in some films, such as molecules of water, or silicon with under four anions."], "this_stack": {"electron_barrier_ev": -0.041, "hole_barrier_ev": 3.201, "r2scan_gap_at_one_k_point_ev": 1.287}, "mean_of_all_stacks": {"electron_barrier_ev": 0.251, "hole_barrier_ev": 2.912, "percent_with_a_gap": 100.0}, "partly_crystallised": false, "strongest_bragg_peak_of_the_cations": 0.327, "closest_pair_across_without_hydrogen": {"atoms": "Se–O", "angstrom": 2.99}, "hydrogens_on_no_anion": 0, "oxygens_with_two_or_more_hydrogens": 1, "quench_ps": 15.0, "structure_from_learned_potential": {"lattice_angstrom": [[11.424, 0.0, 0.0], [-5.712, 9.894, 0.0], [0.0, 0.0, 23.743]], "sites_fractional": [["W", 0.1648, 0.6744, 0.0683], ["Se", 0.8329, 0.3426, 0.9983], ["Se", 0.8329, 0.343, 0.1391], ["W", 0.3317, 0.0086, 0.0691], ["Se", 0.9988, 0.6762, 0.9987], ["Se", 0.9995, 0.6752, 0.1392], ["W", 0.165, 0.1753, 0.0692], ["Se", 0.8326, 0.8426, 0.9991], ["Se", 0.8313, 0.8423, 0.1394], ["W", 0.3318, 0.5086, 0.0685], ["Se", 0.9989, 0.1752, 0.9988], ["Se", 0.9987, 0.1758, 0.1392], ["W", 0.4983, 0.8416, 0.0686], ["Se", 0.1651, 0.508, 0.9982], ["Se", 0.1657, 0.5088, 0.1387], ["W", 0.4999, 0.3451, 0.0681], ["Se", 0.1641, 0.0081, 0.9999], ["Se", 0.1664, 0.0093, 0.1395], ["W", 0.6656, 0.6758, 0.0688], ["Se", 0.3312, 0.3412, 0.9985], ["Se", 0.3327, 0.3428, 0.1387], ["W", 0.8322, 0.0091, 0.069], ["Se", 0.499, 0.6754, 0.9986], ["Se", 0.4982, 0.6754, 0.1388], ["W", 0.6678, 0.1769, 0.069], ["Se", 0.3322, 0.8425, 0.9985], ["Se", 0.3311, 0.841, 0.1381], ["W", 0.8329, 0.5094, 0.0687], ["Se", 0.5018, 0.1771, 0.0001], ["Se", 0.4996, 0.1786, 0.1372], ["W", 0.9981, 0.8417, 0.0697], ["Se", 0.667, 0.5104, 0.9982], ["Se", 0.6659, 0.5094, 0.1388], ["W", 0.999, 0.3423, 0.0688], ["Se", 0.6659, 0.0092, 0.9989], ["Se", 0.6644, 0.0088, 0.1387], ["Ti", 0.1178, 0.1005, 0.5088], ["O", 0.8515, 0.3779, 0.4166], ["O", 0.8754, 0.1731, 0.8492], ["Y", 0.5431, 0.949, 0.7709], ["Ti", 0.8503, 0.8868, 0.7147], ["O", 0.7219, 0.4986, 0.3956], ["Ti", 0.3452, 0.0567, 0.8204], ["Ti", 0.761, 0.1751, 0.5148], ["O", 0.2059, 0.3251, 0.3002], ["O", 0.0967, 0.4748, 0.4722], ["Y", 0.6905, 0.0207, 0.6442], ["O", 0.4658, 0.1789, 0.5849], ["Ti", 0.4089, 0.3332, 0.7459], ["O", 0.0849, 0.7982, 0.3173], ["O", 0.7961, 0.8967, 0.6418], ["O", 0.1974, 0.9294, 0.7767], ["Ti", 0.3361, 0.0403, 0.5413], ["O", 0.3237, 0.1538, 0.6923], ["O", 0.079, 0.443, 0.6254], ["O", 0.1086, 0.8931, 0.4346], ["O", 0.2388, 0.0846, 0.3577], ["O", 0.4451, 0.0278, 0.2337], ["O", 0.8478, 0.4497, 0.7363], ["O", 0.5058, 0.2766, 0.4127], ["O", 0.0005, 0.0346, 0.3432], ["O", 0.284, 0.1789, 0.7906], ["O", 0.171, 0.6381, 0.7105], ["O", 0.7686, 0.6555, 0.4855], ["O", 0.7904, 0.7178, 0.7284], ["O", 0.2088, 0.3024, 0.6376], ["O", 0.5406, 0.8529, 0.2654], ["O", 0.0465, 0.9173, 0.6767], ["O", 0.0565, 0.3091, 0.3824], ["O", 0.5872, 0.3849, 0.5073], ["O", 0.8433, 0.4306, 0.628], ["Ti", 0.702, 0.6379, 0.4094], ["Y", 0.4113, 0.0591, 0.3955], ["O", 0.4043, 0.7212, 0.7681], ["O", 0.0151, 0.076, 0.5799], ["Y", 0.3064, 0.7598, 0.6341], ["O", 0.2982, 0.3254, 0.4095], ["O", 0.4831, 0.4312, 0.6762], ["O", 0.2018, 0.7196, 0.4155], ["O", 0.3806, 0.9533, 0.4861], ["Y", 0.7148, 0.5193, 0.6936], ["O", 0.312, 0.1656, 0.4964], ["O", 0.1454, 0.9506, 0.5401], ["Y", 0.9248, 0.1817, 0.7616], ["Ti", 0.4213, 0.3427, 0.457], ["O", 0.1596, 0.2801, 0.5209], ["O", 0.0637, 0.6892, 0.6261], ["Y", 0.8297, 0.2171, 0.3582], ["O", 0.749, 0.9909, 0.356], ["O", 0.7886, 0.3669, 0.5216], ["O", 0.9147, 0.1782, 0.659], ["O", 0.3546, 0.8948, 0.3309], ["Ti", 0.8366, 0.9629, 0.4177], ["Ti", 0.5853, 0.8239, 0.5277], ["O", 0.5233, 0.5421, 0.4531], ["Ti", 0.4587, 0.6511, 0.4064], ["O", 0.3014, 0.5507, 0.3727], ["Y", 0.0014, 0.5158, 0.5567], ["Ti", 0.0428, 0.2611, 0.6074], ["Ti", 0.6844, 0.3354, 0.5914], ["O", 0.7456, 0.9978, 0.5457], ["O", 0.2866, 0.9464, 0.6158], ["O", 0.9468, 0.2771, 0.5387], ["Ti", 0.0456, 0.2854, 0.4652], ["O", 0.9202, 0.7858, 0.5703], ["Ti", 0.0192, 0.541, 0.4247], ["O", 0.7445, 0.3042, 0.8425], ["O", 0.6854, 0.8473, 0.4518], ["O", 0.3377, 0.4391, 0.7616], ["Ti", 0.0688, 0.9205, 0.3621], ["O", 0.661, 0.7374, 0.559], ["Ti", 0.0107, 0.4838, 0.6946], ["Ti", 0.6202, 0.5555, 0.5381], ["O", 0.4819, 0.971, 0.6838], ["Ti", 0.1609, 0.2066, 0.3585], ["Ti", 0.1993, 0.7308, 0.3302], ["O", 0.3583, 0.5955, 0.663], ["O", 0.927, 0.9402, 0.4925], ["O", 0.6814, 0.5099, 0.5995], ["O", 0.6061, 0.27, 0.6712], ["O", 0.635, 0.1672, 0.4615], ["O", 0.228, 0.6203, 0.2792], ["O", 0.5031, 0.8526, 0.5868], ["O", 0.9819, 0.6351, 0.4801], ["Ti", 0.6901, 0.2923, 0.7719], ["Ti", 0.8574, 0.9118, 0.5693], ["O", 0.6801, 0.1626, 0.5843], ["Ti", 0.2892, 0.5676, 0.7379], ["O", 0.4781, 0.8253, 0.3963], ["O", 0.3338, 0.1032, 0.8925], ["O", 0.2204, 0.7045, 0.5447], ["Ti", 0.447, 0.1149, 0.6605], ["Ti", 0.5634, 0.9285, 0.3363], ["O", 0.3982, 0.92, 0.8426], ["O", 0.6006, 0.1039, 0.3459], ["O", 0.8564, 0.1401, 0.4489], ["Ti", 0.9586, 0.789, 0.481], ["O", 0.4248, 0.7019, 0.4865], ["O", 0.5008, 0.1288, 0.7804], ["Ti", 0.1602, 0.0371, 0.7366], ["O", 0.7315, 0.9435, 0.7388], ["O", 0.7274, 0.1648, 0.744], ["O", 0.8753, 0.8064, 0.3999], ["O", 0.4375, 0.4808, 0.5593], ["O", 0.5917, 0.6666, 0.3599], ["Ti", 0.3701, 0.453, 0.6299], ["O", 0.0702, 0.1326, 0.4388], ["O", 0.5829, 0.3921, 0.7679], ["O", 0.965, 0.3285, 0.2839], ["Ti", 0.6857, 0.3523, 0.4494], ["Ti", 0.159, 0.4559, 0.3192], ["O", 0.0513, 0.5424, 0.35], ["Ti", 0.0816, 0.8491, 0.6134], ["Ti", 0.3031, 0.763, 0.4794], ["O", 0.0017, 0.0362, 0.7565], ["O", 0.0707, 0.3991, 0.7407], ["H", 0.4933, 0.9779, 0.235], ["H", 0.4584, 0.767, 0.2601], ["H", 0.3868, 0.9909, 0.2665], ["H", 0.9405, 0.3695, 0.2542], ["H", 0.9095, 0.1602, 0.8843], ["H", 0.3791, 0.0761, 0.9194], ["H", 0.332, 0.828, 0.8515], ["H", 0.7969, 0.2576, 0.8528]]}, "structure_after_r2scan": {"lattice_angstrom": [[11.424, 0.0, 0.0], [-5.712, 9.894, 0.0], [0.0, 0.0, 23.743]], "sites_fractional": [["W", 0.1852, 0.7035, 0.0672], ["Se", 0.8524, 0.3711, 0.9971], ["Se", 0.8529, 0.3717, 0.1382], ["W", 0.3518, 0.0377, 0.0676], ["Se", 0.0185, 0.7043, 0.9972], ["Se", 0.019, 0.7039, 0.1379], ["W", 0.1861, 0.2044, 0.0673], ["Se", 0.853, 0.8714, 0.997], ["Se", 0.852, 0.8709, 0.1381], ["W", 0.3515, 0.537, 0.067], ["Se", 0.0189, 0.2043, 0.9972], ["Se", 0.0194, 0.2044, 0.1378], ["W", 0.5189, 0.8714, 0.0676], ["Se", 0.1849, 0.5371, 0.9967], ["Se", 0.1858, 0.5374, 0.1378], ["W", 0.5189, 0.3738, 0.0665], ["Se", 0.1849, 0.0369, 0.9973], ["Se", 0.1858, 0.0382, 0.1382], ["W", 0.6863, 0.7049, 0.0672], ["Se", 0.3512, 0.3708, 0.9961], ["Se", 0.3524, 0.3714, 0.1376], ["W", 0.8523, 0.0374, 0.0675], ["Se", 0.519, 0.7048, 0.9971], ["Se", 0.5184, 0.7037, 0.1373], ["W", 0.6869, 0.205, 0.068], ["Se", 0.3521, 0.8712, 0.9971], ["Se", 0.3511, 0.8701, 0.1375], ["W", 0.8519, 0.5376, 0.0674], ["Se", 0.521, 0.2054, 0.9988], ["Se", 0.519, 0.2083, 0.1367], ["W", 0.0189, 0.8711, 0.0678], ["Se", 0.6868, 0.5392, 0.9964], ["Se", 0.6852, 0.538, 0.1376], ["W", 0.0191, 0.3713, 0.0674], ["Se", 0.6858, 0.0382, 0.9973], ["Se", 0.6864, 0.038, 0.1378], ["Ti", 0.1157, 0.0958, 0.5112], ["O", 0.8458, 0.3662, 0.4196], ["O", 0.7742, 0.0859, 0.8372], ["Y", 0.5608, 0.9563, 0.778], ["Ti", 0.8492, 0.8796, 0.7129], ["O", 0.7142, 0.4854, 0.3983], ["Ti", 0.3478, 0.0562, 0.8203], ["Ti", 0.7566, 0.1644, 0.518], ["O", 0.1919, 0.3124, 0.3002], ["O", 0.0924, 0.4677, 0.4739], ["Y", 0.6799, 0.0007, 0.6445], ["O", 0.4666, 0.1657, 0.5886], ["Ti", 0.3979, 0.327, 0.7452], ["O", 0.0768, 0.7884, 0.3188], ["O", 0.7907, 0.8805, 0.6403], ["O", 0.1898, 0.9264, 0.7821], ["Ti", 0.334, 0.0341, 0.5443], ["O", 0.3134, 0.1439, 0.6921], ["O", 0.0727, 0.4333, 0.6283], ["O", 0.1041, 0.8865, 0.4348], ["O", 0.2262, 0.0731, 0.3563], ["O", 0.529, 0.0514, 0.2358], ["O", 0.8349, 0.4491, 0.7369], ["O", 0.4982, 0.2599, 0.4141], ["O", 0.9853, 0.025, 0.3496], ["O", 0.2755, 0.1757, 0.79], ["O", 0.1736, 0.6273, 0.7142], ["O", 0.762, 0.647, 0.4861], ["O", 0.7819, 0.7119, 0.7308], ["O", 0.2023, 0.2939, 0.6408], ["O", 0.5312, 0.8404, 0.2638], ["O", 0.0397, 0.9084, 0.6784], ["O", 0.0498, 0.3018, 0.3838], ["O", 0.5784, 0.3764, 0.5064], ["O", 0.8406, 0.4229, 0.6313], ["Ti", 0.6937, 0.625, 0.4094], ["Y", 0.3909, 0.0418, 0.3976], ["O", 0.4258, 0.7303, 0.7677], ["O", 0.0075, 0.0665, 0.5802], ["Y", 0.3027, 0.7547, 0.6357], ["O", 0.2978, 0.3186, 0.4066], ["O", 0.4747, 0.4241, 0.6752], ["O", 0.1973, 0.7128, 0.4159], ["O", 0.3698, 0.941, 0.4883], ["Y", 0.704, 0.5171, 0.6931], ["O", 0.3092, 0.1595, 0.4984], ["O", 0.144, 0.9479, 0.543], ["Y", 0.9057, 0.1627, 0.7593], ["Ti", 0.417, 0.3323, 0.4563], ["O", 0.1553, 0.2753, 0.5242], ["O", 0.0587, 0.6815, 0.6295], ["Y", 0.8181, 0.2052, 0.3592], ["O", 0.7354, 0.9803, 0.3566], ["O", 0.781, 0.3593, 0.5242], ["O", 0.9096, 0.1609, 0.6598], ["O", 0.3485, 0.8867, 0.3306], ["Ti", 0.8255, 0.9537, 0.4155], ["Ti", 0.5766, 0.8128, 0.5256], ["O", 0.5167, 0.5325, 0.4539], ["Ti", 0.4497, 0.6385, 0.405], ["O", 0.2916, 0.5404, 0.3716], ["Y", 0.9959, 0.5072, 0.5587], ["Ti", 0.0376, 0.2517, 0.609], ["Ti", 0.6817, 0.3253, 0.5959], ["O", 0.7386, 0.9869, 0.5453], ["O", 0.2801, 0.9382, 0.6188], ["O", 0.9422, 0.2699, 0.5401], ["Ti", 0.0401, 0.2775, 0.4664], ["O", 0.9177, 0.7785, 0.5691], ["Ti", 0.0131, 0.5319, 0.4263], ["O", 0.7119, 0.2809, 0.8383], ["O", 0.6772, 0.8328, 0.4514], ["O", 0.3292, 0.4352, 0.7614], ["Ti", 0.0579, 0.9097, 0.363], ["O", 0.6527, 0.7274, 0.5579], ["Ti", 0.0022, 0.4764, 0.6965], ["Ti", 0.612, 0.5449, 0.538], ["O", 0.4777, 0.9598, 0.6843], ["Ti", 0.153, 0.1989, 0.3595], ["Ti", 0.1912, 0.7202, 0.3295], ["O", 0.3638, 0.5976, 0.6634], ["O", 0.9253, 0.9345, 0.4916], ["O", 0.6757, 0.4988, 0.599], ["O", 0.6001, 0.2683, 0.674], ["O", 0.6288, 0.1544, 0.4674], ["O", 0.2118, 0.6062, 0.2788], ["O", 0.4952, 0.8436, 0.5849], ["O", 0.9794, 0.6291, 0.4817], ["Ti", 0.6792, 0.2885, 0.7648], ["Ti", 0.8505, 0.9023, 0.5671], ["O", 0.6856, 0.1578, 0.5891], ["Ti", 0.3041, 0.5799, 0.7392], ["O", 0.4734, 0.8128, 0.3934], ["O", 0.3662, 0.1333, 0.8887], ["O", 0.2125, 0.6903, 0.5477], ["Ti", 0.4416, 0.103, 0.6666], ["Ti", 0.5443, 0.9215, 0.3341], ["O", 0.4092, 0.9307, 0.8448], ["O", 0.5884, 0.096, 0.354], ["O", 0.8526, 0.1295, 0.4495], ["Ti", 0.9494, 0.7794, 0.4804], ["O", 0.4158, 0.6921, 0.4851], ["O", 0.4835, 0.117, 0.7688], ["Ti", 0.1547, 0.0318, 0.7393], ["O", 0.7296, 0.9401, 0.7336], ["O", 0.7191, 0.1624, 0.737], ["O", 0.8674, 0.793, 0.4006], ["O", 0.4305, 0.473, 0.5605], ["O", 0.5824, 0.6499, 0.3592], ["Ti", 0.3612, 0.4471, 0.6302], ["O", 0.0757, 0.1344, 0.4414], ["O", 0.5712, 0.3871, 0.7674], ["O", 0.9516, 0.3171, 0.2862], ["Ti", 0.6783, 0.3376, 0.4518], ["Ti", 0.146, 0.4442, 0.3188], ["O", 0.0437, 0.5347, 0.3518], ["Ti", 0.0764, 0.8419, 0.615], ["Ti", 0.292, 0.7509, 0.4815], ["O", 0.9936, 0.0278, 0.7577], ["O", 0.0361, 0.3787, 0.7431], ["H", 0.5223, 0.9619, 0.233], ["H", 0.4989, 0.745, 0.2631], ["H", 0.4399, 0.0346, 0.2445], ["H", 0.9274, 0.3474, 0.2526], ["H", 0.8016, 0.069, 0.8733], ["H", 0.4525, 0.1747, 0.9084], ["H", 0.3721, 0.8741, 0.8777], ["H", 0.7422, 0.2167, 0.8494]]}, "definitions": "The barrier for holes is the channel's valence edge less the insulator's, and that for electrons is the insulator's conduction edge less the channel's. By our own rule, the glass's valence edge passes over one filled level for every 20 anions, which in oxides usually puts it 0.2 to 0.7 eV under the highest, and with nitrogen can put it further. Its conduction edge passes over up to as many empty levels that are spread over fewer than ten atoms.", "run_times": ["r²SCAN and HSE06 on the channel in our DFT code, 2 runs (3 to 12 atoms): 24 to 45 s each on 16 vCPUs (AMD EPYC, Intel Xeon).", "melt, quench and vibrations of the glass with PET-MAD, 6 runs (116 atoms): 1,840 to 1,941 s each on 4 vCPUs (AMD EPYC).", "r²SCAN relaxation of the glass in our DFT code, 6 runs (116 atoms): 172 to 366 s each on 16 vCPUs (AMD EPYC).", "levels of the glass in our DFT code, once with HSE06 and twice with dielectric-dependent PBE0, 6 runs (116 atoms): 298 to 775 s each on 16 vCPUs (AMD EPYC, Intel Xeon).", "melt and quench of the film with PET-MAD, 16 runs (128 atoms): 1,199 to 2,497 s each on 4 vCPUs (AMD EPYC, Intel Xeon).", "relaxation of the sheet on the film with PET-MAD and D3, 16 runs (164 atoms): 363 to 885 s each on 4 vCPUs (AMD EPYC, Intel Xeon).", "r²SCAN+rVV10 relaxation of the stack in our DFT code, 16 runs (164 atoms): 93 to 292 s each on 16 vCPUs (AMD EPYC, Intel Xeon)."]}